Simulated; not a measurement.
{"material": "ZrGe on GaSb(001)", "family": "metallic compounds on III–V and II–VI semiconductors", "design": {"semiconductor": "GaSb", "face": "(001)", "contact": "ZrGe"}, "name": "ZrGe on GaSb(001)", "semiconductor": "GaSb", "semiconductor_face": "(001)", "contact": "ZrGe", "contact_structure": "FeB type", "contact_space_group": "Pnma", "spin": "none, so any magnetic order is left out", "terminating_element": null, "segregated_element": null, "method": "Periodic cells of alternating semiconductor and contact, each with two interfaces and its own orientation of the contact, which takes the strain. The learned potential PET-MAD chose each cell's endings and arrangement. Our DFT code then relaxed all but the semiconductor's middle in r²SCAN (PAW, 480 eV). A barrier joins r²SCAN's Fermi level to the bulk's HSE06 band edges through the electrostatic potential in that middle, with spin–orbit coupling in the valence edge. It and the interface energy are means of the cell's two interfaces. The interface energy is against the bulk semiconductor and the strained contact, whose strain energy is the learned potential's, at the chemical potentials given, and against the pure element for any added atoms. A relaxation has settled once its forces are under 0.12 eV/Å and the next step promises under 0.03 eV, or once they are under 0.35 eV/Å and two steps have gained under 0.03 eV.", "check_against_measurements": {"summary": "This method failed its comparison with measurements on such contacts. Against 47 published barriers of cleanly laid contacts on III–V crystals, nearly all pure metals and two on an antimony-covered face, it was 0.30 eV off (root mean square), and 0.19 eV too low on average. The difference between two contacts on one crystal was 0.22 eV off, which is worse than the 0.17 eV of predicting none, though the difference between two semiconductors under one metal did beat that. These compounds, the ordered alloys and interface energies are unchecked. So these values are this method's, and aren't known to be a real contact's.", "properties": {}}, "notes": ["every interface is clean and at 0 K; the search lets the outer 3 to 4 Å of each crystal mix, which for a reactive metal can take up most or all of the contact, as that may be only 11 Å thick", "the search is short and can miss the lowest arrangement, and the barriers have no image lowering or band bending", "the k-mesh is shifted to leave out the zone's centre, so states at a band's very edge aren't sampled; a negative barrier means that the Fermi level lies in the band, and its size is rough", "VASP supplied the band edges' small steps from the k-mesh to the true extrema, and the spin–orbit shift"], "caution": "Some of these results are doubtful; see the notes after them.", "electron_barrier_eV": 0.34, "hole_barrier_eV": 0.19, "hse06_band_gap_eV": 0.54, "interface_energy_J_per_m2": 0.7, "values_are": "means over the cells", "cells_without_a_result": 0, "barrier_standard_error_eV": 0.11, "barrier_standard_error_is": "from the difference between a cell's two interfaces", "chemical_potentials_against_the_elements_eV": {"Ga": -0.23, "Sb": -0.23, "Zr": -0.88, "Ge": -0.88}, "cells": [{"contact_face": "(011)", "contact_strains_percent": [2.7, -3.5], "area_angstrom2": 94.0, "formula": "Ga41Ge32Sb45Zr42", "electron_barrier_eV": 0.32, "hole_barrier_eV": 0.22, "interface_energy_J_per_m2": 0.58, "rough_electron_barriers_at_the_semiconductors_upper_and_lower_faces_from_the_field_in_its_middle_eV": [0.25, 0.39], "k_mesh": [4, 4, 1], "largest_force_eV_per_angstrom": 0.071, "relaxation_settled": true, "thickest_mixed_layer_angstrom": 0.4, "contact_atoms": 74, "contact_atoms_over_3.6_angstrom_from_the_semiconductors": 54, "structure_from_the_learned_potential": {"lattice_angstrom": [[4.336, 8.672, 0.0], [-8.672, 4.336, 0.0], [4.721, -1.213, 41.166]], "species": ["Zr", "Zr", "Zr", "Zr", "Ge", "Ge", "Ge", "Ge", "Ge", "Ge", "Ge", "Ge", "Zr", "Zr", "Zr", "Zr", "Zr", "Zr", "Zr", "Zr", "Sb", "Zr", "Sb", "Sb", "Sb", "Ga", "Sb", "Ga", "Ga", "Ga", "Ga", "Ga", "Sb", "Sb", "Sb", "Sb", "Sb", "Ga", "Ga", "Ga", "Ga", "Ga", "Sb", "Sb", "Sb", "Sb", "Sb", "Ga", "Ga", "Ga", "Ga", "Ga", "Sb", "Sb", "Sb", "Sb", "Sb", "Ga", "Ga", "Ga", "Ga", "Ga", "Sb", "Sb", "Sb", "Sb", "Sb", "Ga", "Ga", "Ga", "Ga", "Ga", "Sb", "Sb", "Sb", "Sb", "Sb", "Ga", "Ga", "Ga", "Ga", "Ga", "Sb", "Sb", "Sb", "Sb", "Sb", "Ga", "Ga", "Ga", "Ga", "Ga", "Sb", "Sb", "Sb", "Sb", "Sb", "Ga", "Ga", "Ga", "Ga", "Ga", "Sb", "Zr", "Sb", "Sb", "Sb", "Sb", "Zr", "Zr", "Zr", "Zr", "Zr", "Zr", "Zr", "Zr", "Ge", "Ge", "Ge", "Ge", "Ge", "Ge", "Ge", "Ge", "Zr", "Zr", "Zr", "Zr", "Zr", "Zr", "Zr", "Zr", "Ge", "Ge", "Ge", "Ge", "Ge", "Ge", "Ge", "Ge", "Zr", "Zr", "Zr", "Zr", "Zr", "Zr", "Zr", "Zr", "Ge", "Ge", "Ge", "Ge", "Ge", "Ge", "Ge", "Ge", "Zr", "Zr", "Zr", "Zr"], "cartesian_positions_angstrom": [[-1.897, 8.029, -17.681], [1.705, 8.148, -17.676], [0.26, 1.462, -17.651], [-4.878, 5.961, -17.638], [1.739, 3.683, -16.905], [-2.327, 5.18, -16.889], [-4.449, 11.583, -16.824], [-0.313, 10.202, -16.782], [-0.041, 6.544, -16.246], [-2.1, 1.778, -16.092], [-4.211, 8.242, -16.074], [-6.588, 4.32, -15.902], [-0.516, 3.878, -15.248], [2.432, 5.762, -15.207], [-2.572, 10.258, -15.137], [-3.987, 3.78, -15.146], [-6.224, 6.677, -14.733], [3.806, 8.812, -14.692], [-2.437, 6.708, -14.696], [0.422, 8.698, -14.649], [0.214, 6.198, -13.053], [-6.597, 4.197, -12.796], [-4.468, 10.884, -12.78], [0.182, 2.26, -12.776], [-0.246, 10.803, -12.756], [-2.063, 8.562, -12.711], [-4.309, 5.958, -12.704], [-2.008, 4.156, -12.704], [-6.105, 8.4, -12.606], [2.215, 9.297, -12.441], [1.972, 6.382, -10.94], [-2.292, 10.937, -10.716], [-2.167, 4.886, -10.099], [-2.175, 8.395, -9.99], [-6.495, 8.288, -9.911], [-6.532, 4.838, -9.912], [2.15, 8.77, -9.851], [-4.28, 4.342, -8.566], [-0.134, 4.269, -8.547], [-4.343, 8.593, -8.412], [-0.053, 8.661, -8.391], [-8.631, 4.357, -8.391], [-0.008, 10.879, -6.936], [-4.319, 6.438, -6.874], [-4.328, 10.814, -6.923], [-0.028, 2.187, -6.879], [0.012, 6.444, -6.921], [2.168, 6.504, -5.366], [-2.168, 2.168, -5.366], [-2.168, 6.504, -5.366], [-2.168, 10.84, -5.366], [-6.504, 6.504, -5.366], [2.168, 8.672, -3.833], [-2.168, 4.336, -3.833], [-2.168, 8.672, -3.833], [-6.504, 4.336, -3.833], [-6.504, 8.672, -3.833], [-4.336, 8.672, -2.3], [0.0, 0.0, -2.3], [0.0, 4.336, -2.3], [0.0, 8.672, -2.3], [-4.336, 4.336, -2.3], [-4.336, 10.84, -0.766], [0.0, 2.168, -0.766], [0.0, 6.504, -0.766], [0.0, 10.84, -0.766], [-4.336, 6.504, -0.766], [-2.168, 6.504, 0.766], [-2.168, 10.84, 0.766], [-6.504, 6.504, 0.766], [2.168, 6.504, 0.766], [-2.168, 2.168, 0.766], [-2.168, 8.672, 2.3], [-6.504, 4.336, 2.3], [-6.504, 8.672, 2.3], [2.168, 8.672, 2.3], [-2.168, 4.336, 2.3], [0.0, 4.336, 3.833], [0.0, 8.672, 3.833], [-4.336, 4.336, 3.833], [-4.336, 8.672, 3.833], [0.0, 0.0, 3.833], [0.0, 6.504, 5.366], [0.0, 10.84, 5.366], [-4.336, 6.504, 5.366], [-4.336, 10.84, 5.366], [0.0, 2.168, 5.366], [-6.505, 6.54, 6.899], [2.174, 6.517, 6.953], [-2.161, 2.106, 6.904], [-2.175, 6.568, 6.88], [-2.19, 10.839, 6.904], [-2.194, 4.359, 8.326], [-6.558, 4.34, 8.39], [-6.141, 8.665, 8.432], [-2.054, 8.694, 8.48], [2.192, 8.675, 8.558], [0.109, 4.437, 9.518], [-4.37, 4.157, 9.804], [-8.626, 4.359, 10.082], [0.071, 8.741, 10.222], [-2.802, 8.541, 10.998], [-0.251, 2.502, 11.332], [-6.398, 8.567, 11.403], [-4.698, 6.13, 11.508], [0.284, 6.273, 11.56], [-4.382, 10.785, 11.608], [-4.609, 2.443, 11.825], [-0.662, 8.378, 13.181], [-7.019, 5.909, 13.28], [-2.101, 1.556, 13.299], [-3.962, 8.184, 13.388], [2.389, 6.655, 13.865], [-0.468, 4.569, 13.893], [-2.568, 11.16, 13.951], [-4.036, 4.492, 14.0], [-6.588, 8.243, 14.528], [4.038, 8.729, 14.675], [-2.382, 6.551, 14.734], [-0.106, 10.411, 14.919], [0.116, 6.852, 15.409], [-2.192, 3.119, 15.479], [-4.407, 9.722, 15.52], [-6.303, 4.647, 15.539], [0.352, 2.343, 16.267], [-4.768, 6.838, 16.304], [1.743, 8.952, 16.322], [-1.886, 8.834, 16.346], [-4.66, 3.233, 17.19], [1.784, 5.377, 17.025], [-1.742, 5.254, 17.116], [-3.915, 11.813, 17.147], [-4.356, 8.968, 17.991], [-2.133, 2.424, 18.0], [-0.195, 7.403, 17.975], [-6.698, 5.269, 18.008], [0.093, 3.857, 18.608], [-2.094, 10.375, 18.64], [-4.048, 5.471, 18.632], [2.43, 7.575, 18.621], [0.438, 9.601, 19.536], [-6.072, 7.45, 19.537], [-2.5, 7.577, 19.521], [-0.329, 1.054, 19.544], [-2.402, 3.978, 20.274], [-4.572, 10.499, 20.274], [0.522, 6.027, 20.261], [-5.973, 3.859, 20.284], [-2.035, 9.741, 21.173], [0.104, 3.227, 21.195], [2.1, 8.172, 21.185], [-4.414, 5.957, 21.18], [2.335, 4.681, 21.798], [-4.127, 2.473, 21.82], [-1.769, 6.166, 21.794], [-3.93, 12.684, 21.832], [-1.613, 1.7, 22.752], [-3.813, 8.204, 22.602], [-0.225, 8.299, 22.668], [-6.727, 6.165, 22.676]]}, "structure_relaxed_in_r2scan": {"lattice_angstrom": [[4.336, 8.672, 0.0], [-8.672, 4.336, 0.0], [4.719, -1.207, 41.179]], "species": ["Zr", "Zr", "Zr", "Zr", "Ge", "Ge", "Ge", "Ge", "Ge", "Ge", "Ge", "Ge", "Zr", "Zr", "Zr", "Zr", "Zr", "Zr", "Zr", "Zr", "Sb", "Zr", "Sb", "Sb", "Sb", "Ga", "Sb", "Ga", "Ga", "Ga", "Ga", "Ga", "Sb", "Sb", "Sb", "Sb", "Sb", "Ga", "Ga", "Ga", "Ga", "Ga", "Sb", "Sb", "Sb", "Sb", "Sb", "Ga", "Ga", "Ga", "Ga", "Ga", "Sb", "Sb", "Sb", "Sb", "Sb", "Ga", "Ga", "Ga", "Ga", "Ga", "Sb", "Sb", "Sb", "Sb", "Sb", "Ga", "Ga", "Ga", "Ga", "Ga", "Sb", "Sb", "Sb", "Sb", "Sb", "Ga", "Ga", "Ga", "Ga", "Ga", "Sb", "Sb", "Sb", "Sb", "Sb", "Ga", "Ga", "Ga", "Ga", "Ga", "Sb", "Sb", "Sb", "Sb", "Sb", "Ga", "Ga", "Ga", "Ga", "Ga", "Sb", "Zr", "Sb", "Sb", "Sb", "Sb", "Zr", "Zr", "Zr", "Zr", "Zr", "Zr", "Zr", "Zr", "Ge", "Ge", "Ge", "Ge", "Ge", "Ge", "Ge", "Ge", "Zr", "Zr", "Zr", "Zr", "Zr", "Zr", "Zr", "Zr", "Ge", "Ge", "Ge", "Ge", "Ge", "Ge", "Ge", "Ge", "Zr", "Zr", "Zr", "Zr", "Zr", "Zr", "Zr", "Zr", "Ge", "Ge", "Ge", "Ge", "Ge", "Ge", "Ge", "Ge", "Zr", "Zr", "Zr", "Zr"], "cartesian_positions_angstrom": [[-1.921, 8.015, -17.677], [1.692, 8.134, -17.676], [0.27, 1.468, -17.665], [-4.866, 5.939, -17.653], [1.778, 3.662, -16.87], [-2.308, 5.177, -16.873], [-4.442, 11.597, -16.812], [-0.322, 10.174, -16.781], [-0.053, 6.538, -16.242], [-2.09, 1.78, -16.1], [-4.234, 8.213, -16.044], [-6.596, 4.316, -15.949], [-0.498, 3.88, -15.23], [2.407, 5.766, -15.208], [-2.593, 10.242, -15.128], [-3.996, 3.757, -15.141], [-6.202, 6.628, -14.695], [3.814, 8.806, -14.68], [-2.42, 6.696, -14.699], [0.447, 8.691, -14.663], [0.223, 6.209, -13.057], [-6.6, 4.2, -12.803], [-4.486, 10.888, -12.784], [0.199, 2.25, -12.748], [-0.277, 10.778, -12.758], [-2.121, 8.527, -12.714], [-4.29, 5.934, -12.679], [-1.977, 4.176, -12.741], [-6.093, 8.387, -12.614], [2.215, 9.26, -12.436], [1.946, 6.437, -10.896], [-2.325, 10.995, -10.721], [-2.164, 4.922, -10.119], [-2.185, 8.467, -9.99], [-6.492, 8.336, -9.918], [-6.527, 4.88, -9.905], [2.158, 8.838, -9.833], [-4.268, 4.337, -8.568], [-0.143, 4.262, -8.539], [-4.339, 8.591, -8.402], [-0.055, 8.666, -8.38], [-8.612, 4.339, -8.376], [-0.014, 10.879, -6.926], [-4.316, 6.432, -6.876], [-4.33, 10.802, -6.909], [-0.021, 2.178, -6.871], [0.01, 6.438, -6.923], [2.168, 6.504, -5.366], [-2.168, 2.168, -5.366], [-2.168, 6.504, -5.366], [-2.168, 10.84, -5.366], [-6.504, 6.504, -5.366], [2.168, 8.672, -3.833], [-2.168, 4.336, -3.833], [-2.168, 8.672, -3.833], [-6.504, 4.336, -3.833], [-6.504, 8.672, -3.833], [-4.336, 8.672, -2.3], [0.0, 0.0, -2.3], [0.0, 4.336, -2.3], [0.0, 8.672, -2.3], [-4.336, 4.336, -2.3], [-4.336, 10.84, -0.766], [0.0, 2.168, -0.766], [0.0, 6.504, -0.766], [0.0, 10.84, -0.766], [-4.336, 6.504, -0.766], [-2.168, 6.504, 0.766], [-2.168, 10.84, 0.766], [-6.504, 6.504, 0.766], [2.168, 6.504, 0.766], [-2.168, 2.168, 0.766], [-2.168, 8.672, 2.3], [-6.504, 4.336, 2.3], [-6.504, 8.672, 2.3], [2.168, 8.672, 2.3], [-2.168, 4.336, 2.3], [0.0, 4.336, 3.833], [0.0, 8.672, 3.833], [-4.336, 4.336, 3.833], [-4.336, 8.672, 3.833], [0.0, 0.0, 3.833], [0.0, 6.504, 5.366], [0.0, 10.84, 5.366], [-4.336, 6.504, 5.366], [-4.336, 10.84, 5.366], [0.0, 2.168, 5.366], [-6.507, 6.554, 6.892], [2.177, 6.508, 6.948], [-2.156, 2.113, 6.899], [-2.174, 6.573, 6.868], [-2.188, 10.835, 6.893], [-2.177, 4.369, 8.314], [-6.534, 4.344, 8.37], [-6.114, 8.664, 8.44], [-2.014, 8.689, 8.472], [2.229, 8.681, 8.561], [0.139, 4.463, 9.501], [-4.348, 4.128, 9.799], [-8.582, 4.324, 10.091], [0.113, 8.738, 10.206], [-2.795, 8.524, 10.966], [-0.296, 2.556, 11.356], [-6.412, 8.538, 11.452], [-4.757, 6.087, 11.522], [0.338, 6.281, 11.595], [-4.392, 10.748, 11.618], [-4.611, 2.426, 11.852], [-0.679, 8.383, 13.157], [-7.06, 5.937, 13.277], [-2.089, 1.51, 13.289], [-3.968, 8.176, 13.342], [2.421, 6.654, 13.896], [-0.467, 4.603, 13.897], [-2.573, 11.142, 13.975], [-4.06, 4.51, 13.98], [-6.588, 8.244, 14.571], [4.042, 8.746, 14.692], [-2.399, 6.564, 14.752], [-0.105, 10.405, 14.91], [0.098, 6.878, 15.409], [-2.215, 3.105, 15.45], [-4.416, 9.683, 15.504], [-6.336, 4.643, 15.524], [0.34, 2.352, 16.295], [-4.775, 6.816, 16.314], [1.758, 8.958, 16.341], [-1.884, 8.856, 16.366], [-4.657, 3.23, 17.173], [1.786, 5.37, 17.029], [-1.754, 5.264, 17.098], [-3.927, 11.814, 17.121], [-4.353, 8.976, 17.998], [-2.127, 2.438, 18.008], [-0.193, 7.401, 17.993], [-6.688, 5.251, 18.011], [0.07, 3.864, 18.626], [-2.114, 10.388, 18.65], [-4.054, 5.457, 18.646], [2.423, 7.574, 18.635], [0.426, 9.61, 19.541], [-6.086, 7.458, 19.526], [-2.506, 7.565, 19.529], [-0.33, 1.042, 19.546], [-2.399, 3.966, 20.304], [-4.569, 10.489, 20.297], [0.506, 6.041, 20.278], [-5.968, 3.868, 20.303], [-2.032, 9.727, 21.194], [0.117, 3.217, 21.195], [2.091, 8.173, 21.2], [-4.417, 5.973, 21.185], [2.315, 4.659, 21.81], [-4.136, 2.452, 21.84], [-1.794, 6.175, 21.822], [-3.95, 12.703, 21.837], [-1.608, 1.712, 22.764], [-3.812, 8.201, 22.651], [-0.219, 8.286, 22.714], [-6.712, 6.165, 22.708]]}}, {"contact_face": "(010)", "contact_strains_percent": [2.8, -4.9], "area_angstrom2": 112.8, "formula": "Ga46Ge44Sb49Zr50", "electron_barrier_eV": 0.37, "hole_barrier_eV": 0.17, "interface_energy_J_per_m2": 0.81, "rough_electron_barriers_at_the_semiconductors_upper_and_lower_faces_from_the_field_in_its_middle_eV": [0.58, 0.16], "k_mesh": [4, 2, 1], "largest_force_eV_per_angstrom": 0.088, "relaxation_settled": true, "thickest_mixed_layer_angstrom": 0.7, "contact_atoms": 94, "contact_atoms_over_3.6_angstrom_from_the_semiconductors": 60, "structure_from_the_learned_potential": {"lattice_angstrom": [[8.672, 0.0, 0.0], [0.0, 13.008, 0.0], [4.246, -5.388, 39.627]], "species": ["Zr", "Zr", "Ge", "Zr", "Ge", "Zr", "Ge", "Ge", "Ge", "Ge", "Zr", "Zr", "Zr", "Zr", "Ge", "Ge", "Zr", "Zr", "Zr", "Ge", "Zr", "Ge", "Ge", "Ge", "Ga", "Ga", "Ga", "Ga", "Zr", "Zr", "Sb", "Sb", "Sb", "Sb", "Sb", "Sb", "Ga", "Ga", "Ga", "Ga", "Ga", "Ga", "Sb", "Sb", "Sb", "Sb", "Sb", "Sb", "Ga", "Ga", "Ga", "Ga", "Ga", "Ga", "Sb", "Sb", "Sb", "Sb", "Sb", "Sb", "Ga", "Ga", "Ga", "Ga", "Ga", "Ga", "Sb", "Sb", "Sb", "Sb", "Sb", "Sb", "Ga", "Ga", "Ga", "Ga", "Ga", "Ga", "Sb", "Sb", "Sb", "Sb", "Sb", "Sb", "Ga", "Ga", "Ga", "Ga", "Ga", "Ga", "Sb", "Sb", "Sb", "Sb", "Sb", "Sb", "Ga", "Ga", "Ga", "Ga", "Ga", "Ga", "Sb", "Sb", "Sb", "Sb", "Sb", "Sb", "Ga", "Ga", "Ga", "Ga", "Ga", "Ga", "Sb", "Sb", "Sb", "Sb", "Sb", "Sb", "Zr", "Sb", "Ge", "Ge", "Zr", "Zr", "Zr", "Zr", "Zr", "Ge", "Ge", "Ge", "Ge", "Zr", "Zr", "Ge", "Zr", "Zr", "Zr", "Ge", "Zr", "Ge", "Ge", "Ge", "Ge", "Ge", "Ge", "Zr", "Zr", "Zr", "Zr", "Zr", "Zr", "Zr", "Zr", "Zr", "Ge", "Ge", "Ge", "Ge", "Ge", "Ge", "Zr", "Zr", "Zr", "Ge", "Ge", "Ge", "Ge", "Ge", "Ge", "Zr", "Zr", "Zr", "Zr", "Zr", "Zr", "Zr", "Zr", "Zr", "Ge", "Ge", "Ge", "Ge", "Ge", "Ge", "Zr", "Zr", "Zr"], "cartesian_positions_angstrom": [[8.552, 10.682, -15.021], [3.432, 11.811, -15.03], [7.989, 0.313, -15.036], [5.672, 2.01, -15.027], [2.761, 1.664, -15.008], [0.569, 3.155, -14.976], [5.069, 4.652, -14.951], [5.646, 10.324, -14.957], [2.217, 8.977, -14.931], [8.533, 5.99, -14.878], [2.76, 6.31, -14.847], [6.325, 7.506, -14.862], [6.326, 12.266, -13.088], [1.281, 0.327, -13.084], [7.636, 1.896, -13.068], [1.782, 10.601, -13.023], [0.569, 7.96, -12.978], [3.459, 3.548, -12.989], [7.001, 4.632, -12.969], [4.067, 0.83, -13.008], [4.16, 9.012, -12.946], [6.974, 9.521, -12.897], [1.092, 5.017, -12.817], [4.764, 6.255, -12.796], [3.76, 11.612, -11.801], [2.674, 6.717, -11.548], [6.907, 7.095, -11.531], [5.638, 2.435, -11.483], [8.51, 10.94, -11.088], [0.416, 2.864, -11.068], [6.402, 0.105, -10.173], [1.916, 0.261, -10.17], [2.732, 4.442, -10.11], [1.751, 8.909, -10.03], [6.839, 4.619, -9.973], [6.398, 9.01, -9.811], [4.232, 13.02, -8.595], [8.557, 12.917, -8.482], [0.371, 4.324, -8.51], [4.093, 8.782, -8.489], [8.497, 8.546, -8.276], [4.66, 4.349, -8.342], [4.358, 2.136, -6.936], [4.341, 6.577, -6.934], [4.272, 10.913, -6.938], [0.028, 2.132, -6.957], [0.033, 6.376, -6.863], [-0.021, 10.796, -6.869], [6.504, 10.84, -5.366], [6.504, 2.168, -5.366], [6.504, 6.504, -5.366], [2.168, 10.84, -5.366], [2.168, 2.168, -5.366], [2.168, 6.504, -5.366], [6.504, 13.008, -3.833], [6.504, 4.336, -3.833], [6.504, 8.672, -3.833], [2.168, 13.008, -3.833], [2.168, 4.336, -3.833], [2.168, 8.672, -3.833], [0.0, 8.672, -2.3], [0.0, 0.0, -2.3], [0.0, 4.336, -2.3], [4.336, 8.672, -2.3], [4.336, 0.0, -2.3], [4.336, 4.336, -2.3], [0.0, 10.84, -0.766], [0.0, 2.168, -0.766], [0.0, 6.504, -0.766], [4.336, 10.84, -0.766], [4.336, 2.168, -0.766], [4.336, 6.504, -0.766], [2.168, 6.504, 0.766], [2.168, 10.84, 0.766], [2.168, 2.168, 0.766], [6.504, 6.504, 0.766], [6.504, 10.84, 0.766], [6.504, 2.168, 0.766], [2.168, 8.672, 2.3], [2.168, 13.008, 2.3], [2.168, 4.336, 2.3], [6.504, 8.672, 2.3], [6.504, 13.008, 2.3], [6.504, 4.336, 2.3], [4.336, 4.336, 3.833], [4.336, 8.672, 3.833], [4.336, 0.0, 3.833], [0.0, 4.336, 3.833], [0.0, 8.672, 3.833], [0.0, 0.0, 3.833], [4.336, 6.504, 5.366], [4.336, 10.84, 5.366], [4.336, 2.168, 5.366], [0.0, 6.504, 5.366], [0.0, 10.84, 5.366], [0.0, 2.168, 5.366], [6.489, 2.18, 6.861], [6.49, 6.581, 6.889], [6.531, 10.847, 6.847], [2.17, 2.136, 6.984], [2.199, 6.566, 6.968], [2.144, 10.753, 6.94], [6.25, 12.988, 8.34], [6.452, 4.363, 8.355], [6.728, 8.755, 8.422], [2.035, 4.384, 8.497], [2.263, 12.879, 8.504], [2.186, 8.687, 8.663], [8.513, 0.041, 9.581], [4.551, 9.287, 9.924], [4.269, 4.297, 9.904], [8.462, 4.812, 10.079], [4.416, 12.072, 10.205], [-0.027, 7.975, 10.319], [5.337, 6.621, 10.71], [0.078, 2.214, 10.998], [4.581, 2.232, 11.682], [7.783, 11.346, 11.687], [2.322, 12.27, 12.107], [3.536, 8.02, 12.553], [7.645, 6.395, 12.586], [1.352, 4.856, 12.63], [6.684, 3.723, 12.749], [6.906, 9.024, 12.747], [4.801, 10.739, 12.755], [1.195, 9.667, 12.932], [4.217, 5.158, 12.964], [7.004, 0.93, 12.961], [2.05, 2.026, 13.12], [5.395, 12.677, 14.716], [8.374, 8.274, 14.744], [0.29, 0.855, 14.801], [6.169, 5.314, 14.8], [7.69, 11.151, 14.799], [4.898, 2.535, 14.857], [3.203, 9.622, 14.862], [1.957, 6.848, 14.878], [5.472, 7.954, 14.903], [8.419, 3.576, 14.952], [2.648, 4.0, 14.958], [2.602, 12.265, 14.98], [6.437, 3.604, 16.848], [0.615, 12.261, 16.823], [3.532, 7.948, 16.831], [1.231, 4.963, 16.837], [4.14, 0.627, 16.803], [7.018, 9.284, 16.784], [7.008, 0.935, 16.805], [1.226, 9.619, 16.8], [4.168, 5.312, 16.834], [1.898, 2.06, 16.838], [4.828, 10.783, 16.797], [7.706, 6.438, 16.801], [8.385, 3.628, 18.792], [2.6, 12.324, 18.772], [5.498, 7.986, 18.761], [5.507, 12.671, 18.779], [8.405, 8.328, 18.762], [2.626, 3.974, 18.78], [0.279, 0.978, 18.794], [3.197, 9.683, 18.764], [6.097, 5.334, 18.781], [4.824, 2.493, 18.806], [7.701, 11.172, 18.784], [1.929, 6.833, 18.781], [6.436, 3.59, 20.76], [0.661, 12.286, 20.744], [3.545, 7.943, 20.712], [1.224, 4.927, 20.739], [4.113, 0.607, 20.765], [7.01, 9.286, 20.723], [7.025, 0.946, 20.768], [1.25, 9.638, 20.722], [4.135, 5.285, 20.728], [1.9, 2.075, 20.766], [4.814, 10.782, 20.738], [7.704, 6.426, 20.723], [8.382, 3.635, 22.725], [2.599, 12.329, 22.728], [5.496, 7.977, 22.648], [5.512, 12.68, 22.743], [8.408, 8.323, 22.662], [2.611, 3.965, 22.708], [0.285, 0.995, 22.771], [3.203, 9.683, 22.677], [6.077, 5.322, 22.669], [4.826, 2.495, 22.749], [7.709, 11.186, 22.696], [1.928, 6.828, 22.669]]}, "structure_relaxed_in_r2scan": {"lattice_angstrom": [[8.672, 0.0, 0.0], [0.0, 13.008, 0.0], [4.248, -5.368, 39.677]], "species": ["Zr", "Zr", "Ge", "Zr", "Ge", "Zr", "Ge", "Ge", "Ge", "Ge", "Zr", "Zr", "Zr", "Zr", "Ge", "Ge", "Zr", "Zr", "Zr", "Ge", "Zr", "Ge", "Ge", "Ge", "Ga", "Ga", "Ga", "Ga", "Zr", "Zr", "Sb", "Sb", "Sb", "Sb", "Sb", "Sb", "Ga", "Ga", "Ga", "Ga", "Ga", "Ga", "Sb", "Sb", "Sb", "Sb", "Sb", "Sb", "Ga", "Ga", "Ga", "Ga", "Ga", "Ga", "Sb", "Sb", "Sb", "Sb", "Sb", "Sb", "Ga", "Ga", "Ga", "Ga", "Ga", "Ga", "Sb", "Sb", "Sb", "Sb", "Sb", "Sb", "Ga", "Ga", "Ga", "Ga", "Ga", "Ga", "Sb", "Sb", "Sb", "Sb", "Sb", "Sb", "Ga", "Ga", "Ga", "Ga", "Ga", "Ga", "Sb", "Sb", "Sb", "Sb", "Sb", "Sb", "Ga", "Ga", "Ga", "Ga", "Ga", "Ga", "Sb", "Sb", "Sb", "Sb", "Sb", "Sb", "Ga", "Ga", "Ga", "Ga", "Ga", "Ga", "Sb", "Sb", "Sb", "Sb", "Sb", "Sb", "Zr", "Sb", "Ge", "Ge", "Zr", "Zr", "Zr", "Zr", "Zr", "Ge", "Ge", "Ge", "Ge", "Zr", "Zr", "Ge", "Zr", "Zr", "Zr", "Ge", "Zr", "Ge", "Ge", "Ge", "Ge", "Ge", "Ge", "Zr", "Zr", "Zr", "Zr", "Zr", "Zr", "Zr", "Zr", "Zr", "Ge", "Ge", "Ge", "Ge", "Ge", "Ge", "Zr", "Zr", "Zr", "Ge", "Ge", "Ge", "Ge", "Ge", "Ge", "Zr", "Zr", "Zr", "Zr", "Zr", "Zr", "Zr", "Zr", "Zr", "Ge", "Ge", "Ge", "Ge", "Ge", "Ge", "Zr", "Zr", "Zr"], "cartesian_positions_angstrom": [[8.557, 10.671, -15.023], [3.434, 11.812, -15.033], [7.988, 0.298, -15.059], [5.672, 1.977, -15.023], [2.758, 1.646, -15.007], [0.568, 3.145, -15.012], [5.077, 4.62, -14.946], [5.656, 10.328, -14.983], [2.203, 8.962, -14.976], [8.516, 5.986, -14.91], [2.769, 6.294, -14.884], [6.322, 7.503, -14.869], [6.35, 12.255, -13.07], [1.272, 0.305, -13.115], [7.637, 1.923, -13.114], [1.81, 10.562, -13.029], [0.576, 7.945, -12.983], [3.429, 3.514, -12.986], [7.008, 4.623, -12.959], [4.066, 0.808, -12.983], [4.168, 9.008, -13.022], [7.002, 9.508, -12.918], [1.098, 5.01, -12.858], [4.754, 6.23, -12.837], [3.811, 11.553, -11.812], [2.673, 6.688, -11.556], [6.931, 7.081, -11.528], [5.623, 2.469, -11.486], [8.552, 10.946, -11.098], [0.452, 2.785, -11.128], [6.39, 0.119, -10.178], [1.923, 0.254, -10.171], [2.679, 4.428, -10.061], [1.743, 8.897, -10.031], [6.887, 4.63, -9.945], [6.392, 9.024, -9.836], [4.222, 13.035, -8.586], [8.536, 12.943, -8.487], [0.381, 4.342, -8.445], [4.085, 8.763, -8.513], [8.483, 8.548, -8.279], [4.688, 4.349, -8.357], [4.357, 2.141, -6.929], [4.343, 6.57, -6.938], [4.27, 10.901, -6.947], [0.032, 2.121, -6.949], [0.032, 6.396, -6.834], [-0.03, 10.804, -6.877], [6.504, 10.84, -5.366], [6.504, 2.168, -5.366], [6.504, 6.504, -5.366], [2.168, 10.84, -5.366], [2.168, 2.168, -5.366], [2.168, 6.504, -5.366], [6.504, 13.008, -3.833], [6.504, 4.336, -3.833], [6.504, 8.672, -3.833], [2.168, 13.008, -3.833], [2.168, 4.336, -3.833], [2.168, 8.672, -3.833], [0.0, 8.672, -2.3], [0.0, 0.0, -2.3], [0.0, 4.336, -2.3], [4.336, 8.672, -2.3], [4.336, 0.0, -2.3], [4.336, 4.336, -2.3], [0.0, 10.84, -0.766], [0.0, 2.168, -0.766], [0.0, 6.504, -0.766], [4.336, 10.84, -0.766], [4.336, 2.168, -0.766], [4.336, 6.504, -0.766], [2.168, 6.504, 0.766], [2.168, 10.84, 0.766], [2.168, 2.168, 0.766], [6.504, 6.504, 0.766], [6.504, 10.84, 0.766], [6.504, 2.168, 0.766], [2.168, 8.672, 2.3], [2.168, 13.008, 2.3], [2.168, 4.336, 2.3], [6.504, 8.672, 2.3], [6.504, 13.008, 2.3], [6.504, 4.336, 2.3], [4.336, 4.336, 3.833], [4.336, 8.672, 3.833], [4.336, 0.0, 3.833], [0.0, 4.336, 3.833], [0.0, 8.672, 3.833], [0.0, 0.0, 3.833], [4.336, 6.504, 5.366], [4.336, 10.84, 5.366], [4.336, 2.168, 5.366], [0.0, 6.504, 5.366], [0.0, 10.84, 5.366], [0.0, 2.168, 5.366], [6.495, 2.154, 6.861], [6.488, 6.578, 6.9], [6.531, 10.849, 6.831], [2.168, 2.144, 6.978], [2.198, 6.551, 6.954], [2.147, 10.737, 6.916], [6.27, 12.969, 8.351], [6.462, 4.331, 8.343], [6.727, 8.767, 8.42], [2.021, 4.383, 8.5], [2.311, 12.86, 8.463], [2.178, 8.668, 8.626], [8.57, 0.059, 9.537], [4.537, 9.309, 9.891], [4.278, 4.275, 9.892], [8.437, 4.822, 10.096], [4.413, 12.08, 10.2], [-0.031, 8.023, 10.319], [5.317, 6.623, 10.725], [0.137, 2.229, 10.935], [4.589, 2.194, 11.736], [7.755, 11.352, 11.698], [2.335, 12.303, 12.123], [3.543, 8.011, 12.59], [7.625, 6.409, 12.6], [1.34, 4.871, 12.648], [6.68, 3.734, 12.803], [6.87, 9.033, 12.799], [4.776, 10.748, 12.739], [1.198, 9.686, 12.914], [4.225, 5.137, 12.957], [7.064, 0.937, 12.933], [2.018, 2.038, 13.1], [5.415, 12.69, 14.708], [8.383, 8.278, 14.743], [0.276, 0.897, 14.84], [6.148, 5.328, 14.837], [7.708, 11.17, 14.829], [4.897, 2.544, 14.872], [3.189, 9.64, 14.86], [1.96, 6.854, 14.865], [5.454, 7.97, 14.924], [8.412, 3.612, 14.933], [2.641, 3.997, 14.963], [2.575, 12.276, 14.977], [6.446, 3.6, 16.851], [0.625, 12.267, 16.84], [3.528, 7.949, 16.846], [1.222, 4.98, 16.841], [4.127, 0.632, 16.787], [7.001, 9.305, 16.799], [7.005, 0.919, 16.835], [1.222, 9.618, 16.812], [4.16, 5.302, 16.85], [1.89, 2.094, 16.855], [4.803, 10.798, 16.807], [7.696, 6.471, 16.804], [8.387, 3.646, 18.802], [2.604, 12.337, 18.776], [5.496, 7.998, 18.776], [5.514, 12.662, 18.784], [8.418, 8.327, 18.77], [2.637, 3.972, 18.806], [0.277, 0.991, 18.813], [3.185, 9.686, 18.782], [6.098, 5.337, 18.798], [4.831, 2.474, 18.805], [7.718, 11.166, 18.795], [1.941, 6.816, 18.806], [6.434, 3.583, 20.772], [0.666, 12.275, 20.763], [3.556, 7.948, 20.741], [1.213, 4.934, 20.758], [4.099, 0.616, 20.778], [6.996, 9.294, 20.742], [7.017, 0.936, 20.772], [1.242, 9.629, 20.744], [4.127, 5.285, 20.753], [1.893, 2.1, 20.79], [4.805, 10.804, 20.75], [7.701, 6.461, 20.742], [8.386, 3.648, 22.744], [2.595, 12.342, 22.736], [5.502, 7.983, 22.683], [5.529, 12.679, 22.754], [8.418, 8.328, 22.704], [2.627, 3.963, 22.744], [0.282, 0.993, 22.791], [3.195, 9.698, 22.699], [6.082, 5.318, 22.698], [4.827, 2.479, 22.761], [7.728, 11.174, 22.727], [1.938, 6.818, 22.697]]}}], "notes_on_the_results": {"notes": ["in cell 1 the two interfaces together are rich in the semiconductor's anions, as the search could choose among a face's endings and add atoms; a real contact with fewer to draw on could have another barrier", "the chemical potentials given are in the middle of the range that the two crystals allow; the search could add or remove atoms at those, as if from a reservoir, and the interface energy includes what that gained; had the two crystals been their only source, with pure elements left over, the same cells would give about 1.3 J/m², or less if those elements reacted in turn", "at electron barriers under 0.20 eV the Fermi level is inside r²SCAN's own conduction band, whose electrons may hold the barrier up", "the calculated gap is 0.2 to 0.4 eV narrower than the measured one"]}, "run_times": ["structure search with the learned potential PET-MAD, 2 runs (160 to 189 atoms): 822 to 980 s each on 16 vCPUs (AMD EPYC).", "r²SCAN relaxation in our DFT code (160 atoms): 202 s on 16 vCPUs (AMD EPYC).", "r²SCAN single point in our DFT code (160 atoms): 1,413 s on 60 vCPUs (Intel Xeon).", "r²SCAN relaxation in our DFT code (189 atoms): 242 s on 60 vCPUs (AMD EPYC).", "r²SCAN single point in our DFT code (189 atoms): 176 s on 60 vCPUs (AMD EPYC)."]}